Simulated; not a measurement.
{"formula": "GaTe", "space_group": "C2/m", "property": "relaxed structure and ground state", "method": {"name": "PBEsol", "program": "dft", "in_general": "The crystal is relaxed with density functional theory in a plane-wave PAW code, using PBEsol, a GGA functional, with spin. DFT starts from a learned potential's guess (PET-MAD or PET-OMat) where that lies near the starting structure, and from the starting structure too where the guess goes far. A few collinear magnetic orders are tried wherever a moment survives, and the relaxation keeps the starting symmetry unless such an order lowers it. All this is at 0 K, for perfectly ordered crystals, without zero-point energy, spin–orbit coupling, a Hubbard U or long-range dispersion forces.", "caveats": ["Spin–orbit coupling, which is left out, may narrow this gap. In our tests on 257 tellurides, pooled over methods from PBE and r²SCAN to hybrids and G₀W₀, it took 0.2 eV off the gap in the median, and up to 0.6."]}, "values": {"volume_Å3_per_atom": 29.87, "density_g_per_cm3": 5.49, "formation_energy_eV_per_atom": -0.315, "band_gap_eV": 0.88, "least_direct_gap_eV": 0.88, "magnetic_order": "none"}, "structure": {"cell": {"a": 17.359, "b": 4.08, "c": 10.443, "beta": 104.29}, "sites": [["Ga", "4i", 0.0632, 0, 0.0831], ["Ga", "4i", 0.2589, 0, 0.6993], ["Ga", "4i", 0.3624, 0, 0.5806], ["Te", "4i", 0.04, 0, 0.3282], ["Te", "4i", 0.3421, 0, 0.3211], ["Te", "4i", 0.3433, 0, 0.949]], "relaxed_in": "PBEsol", "starting_structure": "a measured one from the Crystallography Open Database", "before_relaxation": {"space_group": "C2/m", "cell": {"a": 17.404, "b": 4.077, "c": 10.458, "beta": 104.44}, "sites": [["Ga", "4i", 0.0632, 0, 0.0827], ["Ga", "4i", 0.2589, 0, 0.6994], ["Ga", "4i", 0.3626, 0, 0.5809], ["Te", "4i", 0.0403, 0, 0.3274], ["Te", "4i", 0.3417, 0, 0.3223], ["Te", "4i", 0.3434, 0, 0.9487]]}}, "measured": ["Measured at an unlisted temperature: a = 17.404 Å, b = 4.077 Å, c = 10.458 Å and β = 104.44° (Julien-Pouzol et al., Acta Crystallographica B 35, 2848, 1979; COD 2107252). The relaxed volume is 0.3% smaller. In the measured cell, the relaxed fractional coordinates put every atom within 0.02 Å of its measured place."], "notes_on_the_results": {"notes": ["Relaxed GaTe: space group C2/m, 12 atoms in the primitive cell, 29.87 Å³ per atom, 5.49 g/cm³", "Neighbours: Ga1 has 1 Ga at 2.44 Å and 3 Te (2 at 2.68 and 1 at 2.69 Å) [GaTe₃, with angles of 99 and 111°]. Ga2 has 1 Ga at 2.42 Å and 3 Te at 2.66 Å [GaTe₃, with angles of 100 and 106°]. Ga3 has 1 Ga at 2.42 Å and 3 Te (1 at 2.64 and 2 at 2.67 Å) [GaTe₃, with angles of 100 and 106°]. Te1 has 3 Ga (2 at 2.67 and 1 at 2.69 Å). Te2 has 3 Ga (1 at 2.64 and 2 at 2.66 Å). Te3 has 3 Ga (1 at 2.66 and 2 at 2.68 Å).", "The strongest bonds, judged by their lengths, form layers, and the shortest contact between those is Te–Te at 3.89 Å.", "DFT ends in this structure both from the starting structure and from a learned potential's guess.", "Formation energy: −0.315 eV per atom, from α-Ga (space group Cmce) and trigonal Te (space group P3_121).", "Magnetism: no moments survive from a start with parallel spins.", "Band gap (PBEsol): 0.88 eV, direct, at the zone-boundary point k = (1, 0, −0.5). The conduction bands are as low at a point near k = (0.93, 0, −0.27), to within 0.01 eV. Spin–orbit coupling, which is left out, may narrow this gap. In our tests on 257 tellurides, pooled over methods from PBE and r²SCAN to hybrids and G₀W₀, it took 0.2 eV off the gap in the median, and up to 0.6. Here k is in the reciprocal axes of the conventional cell."]}, "run_times": {"this_calculation": ["PBEsol single point, 2 runs (12 atoms, 36 k-points, spin-polarised): 42 to 50 s each on 4 vCPUs (Intel Xeon).", "PBEsol relaxation, 4 runs (12 atoms): from 39 s (25 k-points, 4 steps) to 2.7 min (36 k-points, 9 steps) on 4 vCPUs (Intel Xeon), summing to 5.1 min.", "PBEsol relaxation (12 atoms, 120 k-points, 4 steps): 56 s on 16 vCPUs (Intel Xeon).", "PBEsol single point with band energies (12 atoms, 60 k-points, bands at 139 k-points): 40 s on 16 vCPUs (Intel Xeon).", "PBEsol single point with band energies, 2 runs (12 atoms, 60 k-points): 38 s (bands at 15 k-points) and 66 s (bands at 63 k-points) on 4 vCPUs (Intel Xeon).", "Together these used 59 vCPU-minutes."]}}